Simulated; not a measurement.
{"formula": "Cs4IrH6", "space_group": "R-3c", "property": "optical response and colour of a metal", "method": {"name": "r²SCAN+rVV10", "program": "dft", "known_error": "In our tests on 21 metals, its reflectance near 633 nm missed the measured one by 4 percentage points in the median, but by 19 to 28 in copper, TiN and AuAl₂, and in an earlier test by 38 in VN."}, "notes": ["The spectrum is that of independent particles, without local fields or spin–orbit coupling. The free electrons' damping isn't calculated, but taken as 0.1 eV. The transitions between bands are smeared by 0.1 eV, and their lifetimes, which would smooth peaks and dips, are left out.", "A reflectance is a flat surface's at normal incidence, and the colour is that of its mirror reflection in daylight. They and ε are means over polarisations. The film is free-standing and has that mean ε, and the sunlight is AM1.5G. The sphere is far smaller than the wavelength, and a value for a range is a mean over photon energy.", "The lowest plasmon is taken as the first energy at which ε₁ rises through zero with an ε₂ under 2, or under 5 if that zero is sharp. The strongest peak of energy loss can lie far higher."], "structure": {"cell": {"a": 11.852, "c": 14.909}, "sites": [["Cs", "6a", 0, 0, 0.25], ["Cs", "18e", 0.433, 0, 0.25], ["Ir", "6b", 0, 0, 0], ["H", "36f", 0.0373, 0.1305, 0.4346]], "relaxed_in": "r²SCAN+rVV10", "starting_structure": "a calculated one from the Alexandria database"}, "values": {"unscreened_plasma_energy_of_free_electrons_eV": 2.05, "polarisation_of_plasmon_and_onset": "none, as they are those of the mean ε", "lowest_plasmon_eV": 1.39, "interband_onset_eV": null, "width_of_clear_window_above_plasmon_eV": 1.95, "reflectance_percent": {"450 nm": 6, "550 nm": 4, "633 nm": 2, "650 nm": 2}, "permittivity_at_633_nm": {"ε1": 1.7, "ε2": 0.38}, "interband_ε2": {"0.5 eV": 4.4, "0.75 eV": 2.6, "1 eV": 1.6, "1.25 eV": 0.94, "1.5 eV": 0.24, "2 eV": 0.3, "3 eV": 0.21, "5 eV": 1.7}, "colour_CIELAB": {"L*": 23, "a*": -3, "b*": -12, "C*": 12}, "sunlight_absorbed_by_an_opaque_piece_percent": 80, "daylight_through_a_10_nm_film_percent": 96, "width_of_hyperbolic_range_eV": 0.01, "absorption_of_a_small_sphere_in_water_um2_per_um3": {"400 to 700 nm": 2.3, "700 to 1350 nm": 14}, "mean_interband_ε2_from_800_to_2500_nm": 1.8}, "ground_state": {"method": "r²SCAN+rVV10", "program": "dft", "energy_above_hull_meV_per_atom": 60, "magnetic_order": "none"}, "notes_on_the_results": {"notes": ["The free electrons' plasma energy is 2.05 eV (2.0 across c and 2.1 along c). With the transitions between bands, the lowest plasmon lies at 1.39 eV, where the mean ε₁ rises through zero and ε₂, with the free electrons' part, is 0.42. By axis, the lowest plasmons are: 1.34 eV across c and 1.47 eV along c.", "Up to 8 eV, the mean ε₂ of the transitions between bands has local peaks of 4.5 at 0.5 eV, 2.1 at 3.9 eV and 2.0 at 5.2 eV. It is already over 1 at 0.3 eV, the lowest energy that is looked at, so no onset is given. But it falls under 1 higher up. Counting only energies below 5 eV, it stays there longest from 1.25 eV, and that stretch ends at 3.34 eV. It stays under 1 from the plasmon up to 3.34 eV, which is a clear window of 1.95 eV.", "Between 0.5 and 5 eV, a small sphere of it in water absorbs with its most prominent peak at 0.96 eV, where its cross-section for each volume is 35 μm² per μm³ and ε is −2.8 + 2.2i for the polarisation that absorbs most. The sphere's plasmon needs ε₁ near −3.5 and a small ε₂.", "From 1.35 eV to 1.47 eV, ε₁ is negative for one polarisation and positive for another. But to count as hyperbolic it has to be larger in size than ε₂ in both, and no such range is 0.05 eV wide. Within that stretch it comes nearest at 1.41 eV, where ε is 0.43 + 0.41i across c and −0.46 + 0.38i along c.", "The remaining notes are on the crystal's structure and ground state.", "The ground state's Fermi level lies about 1.1 eV above a gap of about 1.0 eV, with 2 electrons between them for every 22 atoms."]}, "run_times": {"this_property": ["r²SCAN+rVV10 single point with independent-particle optics (22 atoms, 108 k-points, 234 bands, k·p interpolation between the k-points): 38 s on 16 vCPUs (AMD EPYC)."]}}